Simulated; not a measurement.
{"formula": "RbLiUBr6", "space_group": "P-31c", "property": "effective masses", "method": {"name": "r²SCAN+U without spin–orbit coupling or phonons, as the bare bands' conductivity masses, averaged over each edge's carriers at 300 K", "program": "The DFT code and BoltzTraP2 26.3.1"}, "notes": ["A carrier's mass is the harmonic mean over directions.", "The distance to the next band is the least at one k-point, among the states within 0.1 eV of the edge.", "A density-of-states mass is that of one band with both spins which would hold as many carriers.", "Spin–orbit coupling splits a degenerate valence top, and can make the holes' density-of-states mass lighter.", "The moments are held in their order, which a real crystal may have lost at 300 K. Another order, even of nearly the same energy, can halve or double a heavy mass.", "Values are capped at 50 mₑ. A heavier mass is only rough, and the interpolation's noise can make it far too light.", "These masses can depend strongly on the U, and with the same U two codes differed by a quarter in one of our tests. Real carriers in such a crystal may hop as small polarons, which are left out.", "In reality an actinide's 5f bands are much changed by spin–orbit coupling and by correlation, which are left out, so the figures for any edge that is made of them are only a rough guide.", "Coordinates of k are in the reciprocal axes of the conventional cell.", "The remaining notes are on the crystal's structure and ground state.", "The ground state's moments on uranium are the spins alone, without the orbital moments that spin–orbit coupling brings. The real moments on uranium, and their order, may be quite different, or they may vanish.", "In our tests on UO₂, CeO₂ and CeF₃, the gap in r²SCAN+U was about 1 to 3 eV too narrow (against the measured gaps in Chen and Kaltsoyannis, J. Phys. Chem. C 126, 11426, 2022; Lukens et al., Chemical Science, 2023; and Itoh et al., Journal of Luminescence, 2009).", "With spin–orbit coupling a gap in r²SCAN+U is usually too narrow, so it needn't be nearer the real one than the gap without.", "r²SCAN+U can choose the wrong magnetic order, or give one to a crystal that really has none."], "caution": "Some of these results are doubtful; see the notes after them.", "structure": {"cell": {"a": 7.144, "c": 15.426}, "sites": [["Rb", "2b", 0, 0, 0], ["Li", "2c", "1/3", "2/3", 0.25], ["U", "2d", "2/3", "1/3", 0.25], ["Br", "12i", -0.0017, 0.3658, 0.6453]], "relaxed_in": "r²SCAN+U (U = 1 eV on uranium)", "starting_structure": "a calculated one from the Alexandria database"}, "values": {"electron_mass_mₑ": 26, "electron_masses_by_direction_mₑ": {"in the ab plane": 18, "along c": "over 50"}, "electron_density_of_states_mass_mₑ": 13, "effective_density_of_conduction_states_at_300_K_per_cm3": 1.2e+21, "conduction_bottom_at": "M", "distance_to_the_next_conduction_band_of_its_spin_eV": 0.0, "distance_to_the_conduction_bottom_of_the_other_spin_eV": 1.01, "hole_mass_mₑ": 18, "hole_masses_by_direction_mₑ": {"in the ab plane": 12, "along c": "over 50"}, "hole_density_of_states_mass_mₑ": 12, "effective_density_of_valence_states_at_300_K_per_cm3": 1e+21, "valence_top_at": "near k = (0.67, −0.33, 0.22)", "distance_to_the_next_valence_band_of_its_spin_eV": 0.0, "distance_to_the_valence_top_of_the_other_spin_eV": 0.84}, "ground_state": {"method": "r²SCAN+U", "program": "dft", "energy_above_hull_meV_per_atom": 16, "magnetic_order": "ferromagnetic", "kind_of_order_is_decided_in_this_method": false}, "notes_on_the_results": {"notes": ["Electrons, whose edge lies at M: 17.9 mₑ in the ab plane and 180 along c, with a harmonic mean of 25.5. Their density-of-states mass, that of one band with both spins which would hold as many carriers as all their valleys do, is 13.2 mₑ. At the edge's own wavevector, the next band of its spin lies 0.02 eV higher. Among the states within 0.1 eV of the edge, that vertical distance falls to zero. The other spin's edge lies about 1.01 eV higher.", "Holes, whose edge lies at a point near k = (0.67, −0.33, 0.22): 12.0 mₑ in the ab plane and 200 along c, with a harmonic mean of 17.5. Their density-of-states mass, that of one band with both spins which would hold as many carriers as all their valleys do, is 11.8 mₑ. Two bands of one spin meet at the edge, to within 5 meV. The other spin's edge lies about 0.84 eV lower.", "The gap of these bands, 1.79 eV, is well under HSE06's, 3.14, so their edges may be other states than the real ones, or have other shapes.", "The remaining notes are on the crystal's structure and ground state.", "The magnetic order is undecided, since the lowest states are too close to rank with confidence. The spins lie 7.1 Å or more apart and hardly couple, so they would be paramagnetic at all but the lowest temperatures."], "on_the_method": {"known_error": "We have no test on magnets or on bands as narrow as its electrons' and holes', whose masses depend strongly on the functional and the U, and whose real carriers often hop as small polarons."}}, "run_times": {"this_property": ["r²SCAN+U single point with band energies, 5 runs (18 atoms, 75 k-points, spin-polarised): from 50 s (bands at 17 k-points) to 5.2 min (bands at 320 k-points) on 16 vCPUs (Intel Xeon), summing to 13 min.", "BoltzTraP2, band interpolation and Boltzmann transport (18 atoms, 8 bands, 29 irreducible k-points): 4 s on 4 vCPUs (Intel Xeon).", "Together these used 3.5 vCPU-hours."]}}